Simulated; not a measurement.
{"molecule": "Hf(NMe2)(OH)", "what": "How (dimethylamido)(hydroxo)hafnium ionises, takes up an electron and breaks into ions, in the gas", "formula": "C2H7HfNO", "ligands": {"NMe2": "dimethylamido", "OH": "hydroxo"}, "about": "Each species is calculated as one molecule in vacuum, in its lowest form found. Molecules are chosen to fill series, and some have never been made.", "series": ["The ions of M(NMe2)(OH), in the gas", "The ions of Hf(OH)X, in the gas", "The ions of Hf(NMe2)X, in the gas", "The ions of Hf(NMe2)ₙ(OH), in the gas", "The ions of Hf(NMe2)₂₋ₙ(OH)ₙ, in the gas", "The ions of Hf(NMe2)(OH)ₙ, in the gas", "Ions by the loss of NMe2 from M(NMe2)(OH), in the gas", "Ions by the loss of X from Hf(OH)X, in the gas", "Ions by the loss of NMe2 from Hf(NMe2)X, in the gas", "Ions by the loss of NMe2 from Hf(NMe2)ₙ(OH), in the gas", "Ions by the loss of NMe2 from Hf(NMe2)(OH)ₙ, in the gas", "Ions by the loss of OH from M(NMe2)(OH), in the gas", "Ions by the loss of OH from Hf(OH)X, in the gas", "Ions by the loss of X from Hf(NMe2)X, in the gas", "Ions by the loss of OH from Hf(NMe2)ₙ(OH), in the gas", "Ions by the loss of OH from Hf(NMe2)(OH)ₙ, in the gas"], "method": {"program": "PySCF 2.15.1, with density fitting. Our own code converges most of its orbitals, by direct minimisation, moves the atoms, and does some of its sums in a faster order.", "structures": "Relaxed in ωB97X-D3(BJ) and def2-TZVP (def2-SVP on C and H past 12 atoms), with core potentials beyond Kr, and with diffuse s and p functions for an anion. Differences of its forces gave the harmonic vibrations. Hirshfeld's charges and spins rest on spherical, spin-restricted Hartree–Fock atoms in their ground configurations, with fractional fillings.", "search": "A neutral's shapes, conformers and spins were searched with the learned potential OrbMol-v2, and then with DFT. Each ion was relaxed in its likely spins, first in def2-SVP, from the neutral's structure, from forms that the potential proposed and, with up to 8 atoms, from stretched and bent ones. NMe2⁺ also started with a hydrogen moved on to the radical's N, O or S. An ion is given in the lowest form that any start reached, even if its bonds changed. Other isomers weren't searched for, and may lie lower.", "energies": "Differences of single points on those structures, with all electrons and scalar relativity (X2C), in x2c-TZVPPall with diffuse s, p and d functions (on H, x2c-TZVPall with a diffuse s). Each electronic state is the lowest found in ωB97X-D3(BJ), and the other methods start from it. Open shells are unrestricted, and so is a singlet where that was found to lower it. The main method is ωB97M-V, whose VV10 term is added after convergence, and B2GP-PLYP is a double hybrid. Each species has the spin that is lowest in ωB97M-V, unless all three other functionals put another lower. PBE0, and r²SCAN more so, tend to spread a hole or an extra electron too widely, which makes such ions too stable. An anion counts only if it holds its electron, in ωB97M-V and at its own structure, since the energy of one that doesn't depends on the basis.", "CCSD(T)": "On BHandHLYP's determinant of the same state, in x2c-QZVPPall with diffuse s to f functions (on H, x2c-TZVPPall with diffuse s and p). The empty orbitals are cut to the natural ones with fillings over about 10⁻⁴, and MP2 adds the rest. The valence is correlated, with the outer core of groups 1 to 12 and the filled d shell of groups 13 and 14. It isn't extrapolated to a complete basis.", "shared_terms": "Every method's value includes the same spin–orbit shift, from two-component X2C with Boettger's screening, in a split-valence basis, with 30% exact and 70% non-collinear Slater exchange, whose spin part is scaled where a transition metal's spin would otherwise change. In tests that scaling itself lowered a state by up to 0.14 eV (2% of an ionisation energy), and which states had it isn't recorded. The shift can also miss much of a degenerate level's lowering, which matters most in small radicals of heavy metals. Adiabatic values and thresholds are for 0 K, with the same unscaled zero-point energies. Vertical ones have none. An affinity is positive where the anion lies below the neutral.", "neutrals_whose_search_was_refined_in_PBE0-D3(BJ)_in_dft": ["Hf(OH)", "NMe2", "Hf(NMe2)", "OH"]}, "checks_against_measurements": ["On 24 measured vertical ionisation energies of transition metals' compounds (d⁰ and d¹⁰ halides and oxides, metallocenes and two carbonyls), ωB97M-V is off by a mean of 0.22 eV (2.3%), which passes the limit of 5% that was set beforehand, as do its trends. It had no case like this one, so this counts as unchecked.", "On 23 measured adiabatic ionisation energies of transition metals' compounds (small oxides, carbonyls, Cp compounds and three monofluorides), ωB97M-V is off by a mean of 0.22 eV (2.9%), which passes the limit of 5% that was set beforehand, as do its trends. It had no case like this one, so this counts as unchecked.", "On 36 measured adiabatic electron affinities of transition metals' compounds (mostly oxides and carbonyls, with only two halides), ωB97M-V is off by a mean of 0.20 eV (9.8%), which passes the limit of 12% that was set beforehand, as do its trends. It had no case like this one, so this counts as unchecked.", "On 14 measured vertical detachment energies (two thirds of them of metal halides' closed-shell anions), ωB97M-V is off by a mean of 0.13 eV (2.7%), but that is too few to judge. It gave no value for 1 more. Its mean signed error is -2.0%, and its largest is 0.22 eV. Its differences between related molecules are 17% off, and 5 of the 5 that are clearly not zero have the right sign. The other methods' mean errors are PBE0-D3(BJ) 11.1% on 14, r²SCAN-D4 15.0% on 14, B2GP-PLYP-D3(BJ) 5.4% on 14, CCSD(T) 1.2% on 14.", "On 16 measured thresholds of dissociative ionisation (of halomethanes, three hydrides and three carbonyls), ωB97M-V is off by a mean of 0.25 eV (2.1%), which passes the limit of 3% that was set beforehand, as do its trends. It had no case like this one, so this counts as unchecked.", "Vertical affinities and the other thresholds have no check of their own."], "check_of_the_search": "120 of these molecules, of up to 25 atoms, were drawn at random and calculated again from other starts, with twice the search. Of 63 main-group ones, 59 kept their ionisation energies and adiabatic affinity within 0.05 eV (about 0.5% of an ionisation energy), and in 1 a value changed by over 0.2 eV or only one search found the ion. Of 57 with a transition metal, 54 kept their ionisation energies and adiabatic affinity within 0.05 eV (about 0.5% of an ionisation energy), and in none a value changed by over 0.2 eV or only one search found the ion.", "check_in_a_second_code": "Psi4 1.11 repeated ωB97M-V's single points for 56 small molecules drawn at random, from its own first guess and with no search for the electronic state. Of 99 adiabatic ionisation energies and affinities, 88 agree within 0.02 eV (about 0.2% of an ionisation energy, or 1% of an affinity), and 9 differ by over 0.1 eV. In 8 of those Psi4's total energies are the higher, as they would be if it stopped in a higher state. The median difference is 0.3 meV. ", "doubts": ["Some of these results are doubtful; see the notes after them."], "ionisation": {"vertical_ionisation_energy": {"eV": {"ωB97M-V": 6.49, "PBE0-D3(BJ)": 6.24, "r²SCAN-D4": 6.07, "B2GP-PLYP-D3(BJ)": 6.33, "CCSD(T)": 6.52}, "agreement": "They agree on its sign, and span 0.45 eV (7% of ωB97M-V's).", "of_which_eV": {"spin–orbit": 0.0}}, "adiabatic_ionisation_energy": {"eV": {"ωB97M-V": 6.17, "PBE0-D3(BJ)": 5.9, "r²SCAN-D4": 5.66, "B2GP-PLYP-D3(BJ)": 6.02, "CCSD(T)": 6.24}, "agreement": "They agree on its sign, and span 0.58 eV (9% of ωB97M-V's).", "of_which_eV": {"zero-point": 0.03, "spin–orbit": -0.03}}, "the_ion's_relaxation_from_the_neutral's_structure_in_ωB97M-V_eV": -0.32, "the_orbital_that_is_emptied_in_ωB97M-V": {"percent_on": {"Hf 6s": 65, "Hf 5d": 28, "beyond the free atoms' filled and partly filled shells": 5}, "rms_radius_Å": 1.9, "without_that_electron_it_is_a": "doublet"}}, "attachment": {"adiabatic_electron_affinity": {"eV": {"ωB97M-V": 0.05, "PBE0-D3(BJ)": 0.24, "r²SCAN-D4": 0.44, "B2GP-PLYP-D3(BJ)": 0.06, "CCSD(T)": 0.09}, "agreement": "They leave its sign open, as one is within 0.05 eV of zero, and span 0.39 eV.", "of_which_eV": {"zero-point": 0.06, "spin–orbit": 0.07}}, "anion's_vertical_detachment_energy": {"eV": {"ωB97M-V": 0.28, "PBE0-D3(BJ)": 0.46, "r²SCAN-D4": 0.66, "B2GP-PLYP-D3(BJ)": 0.28, "CCSD(T)": 0.27}, "agreement": "They agree on its sign, and span 0.39 eV (139% of ωB97M-V's).", "of_which_eV": {"spin–orbit": 0.09}}, "the_extra_electron's_orbital_in_the_relaxed_anion_in_ωB97M-V": {"percent_on": {"Hf 5d": 88, "beyond the free atoms' filled and partly filled shells": 11}, "rms_radius_Å": 1.8, "without_that_electron_it_is_a": "singlet"}, "notes": ["At the neutral's structure, Hf(NMe2)(OH)⁻ isn't bound in these calculations, so no vertical affinity is given."]}, "breaking": {"a_threshold_is": "The least energy that an electron has to bring, for two parts at rest in their lowest forms. An ion can appear later than that, since no barrier or rate of breaking is calculated, and attachment happens only at the molecule's resonances, which aren't calculated either. A negative threshold means that the step gives out energy. To break a bond into neutrals or an ion pair, an electron usually has to excite the molecule first, which can take several eV more than the energy given. Only the breaks that are listed were calculated, and another, such as one within a ligand or the loss of H2 or HX, may need less.", "breaks": [{"parts": [{"species": "Hf(OH)", "name": "hydroxohafnium", "spins": {"Hf(OH)": "doublet", "Hf(OH)⁺": "singlet", "Hf(OH)⁻": "triplet"}, "in_ωB97M-V_eV": {"adiabatic ionisation energy": 6.42, "adiabatic electron affinity": -0.16}}, {"species": "NMe2", "name": "dimethylaminyl radical", "spins": {"NMe2": "doublet", "NMe2⁺": "singlet", "NMe2⁻": "singlet"}, "in_ωB97M-V_eV": {"adiabatic ionisation energy, to NMe2⁺ (rearranged)": 5.76, "adiabatic electron affinity": 0.47}, "notes": ["NMe2⁺ has 1 stretched or broken C–H bond (1.97 Å) and 1 new N–H contact at a bonding distance (1.02 Å).", "In the search's def2-SVP, the lowest form with the neutral's bonds is a triplet 3.2 eV higher, which may not be a minimum."]}], "thresholds": [{"bond dissociation energy at 0 K": "Hf(NMe2)(OH) → Hf(OH) + NMe2", "eV": {"ωB97M-V": 3.85, "PBE0-D3(BJ)": 3.81, "r²SCAN-D4": 3.63, "B2GP-PLYP-D3(BJ)": 4.04, "CCSD(T)": 3.98}, "agreement": "They agree on its sign, and span 0.41 eV (11% of ωB97M-V's).", "of_which_eV": {"zero-point": -0.13, "spin–orbit": -0.13}}, {"dissociative ionisation": "e⁻ + Hf(NMe2)(OH) → Hf(OH)⁺ + NMe2 + 2 e⁻", "eV": {"ωB97M-V": 10.27, "PBE0-D3(BJ)": 10.23, "r²SCAN-D4": 10.01, "B2GP-PLYP-D3(BJ)": 10.48, "CCSD(T)": 10.48}, "agreement": "They agree on its sign, and span 0.47 eV (5% of ωB97M-V's).", "of_which_eV": {"zero-point": -0.11, "spin–orbit": -0.05}, "dissociation_energy_of_Hf(NMe2)(OH)⁺_into_these_in_ωB97M-V_eV": 4.1}, {"dissociative ionisation": "e⁻ + Hf(NMe2)(OH) → Hf(OH) + NMe2⁺ (rearranged) + 2 e⁻", "eV": {"ωB97M-V": 9.6, "PBE0-D3(BJ)": 9.69, "r²SCAN-D4": 9.62, "B2GP-PLYP-D3(BJ)": 9.77, "CCSD(T)": 9.72}, "agreement": "They agree on its sign, and span 0.17 eV (2% of ωB97M-V's).", "of_which_eV": {"zero-point": 0.02, "spin–orbit": -0.13}, "dissociation_energy_of_Hf(NMe2)(OH)⁺_into_these_in_ωB97M-V_eV": 3.43}, {"dissociative attachment": "e⁻ + Hf(NMe2)(OH) → Hf(OH)⁻ + NMe2", "eV": {"ωB97M-V": 4.0, "PBE0-D3(BJ)": 3.72, "r²SCAN-D4": 3.44, "B2GP-PLYP-D3(BJ)": 4.16, "CCSD(T)": 4.03}, "agreement": "They agree on its sign, and span 0.72 eV (18% of ωB97M-V's).", "of_which_eV": {"zero-point": -0.16, "spin–orbit": -0.04}, "dissociation_energy_of_Hf(NMe2)(OH)⁻_into_these_in_ωB97M-V_eV": 4.05}, {"dissociative attachment": "e⁻ + Hf(NMe2)(OH) → Hf(OH) + NMe2⁻", "eV": {"ωB97M-V": 3.38, "PBE0-D3(BJ)": 3.41, "r²SCAN-D4": 3.23, "B2GP-PLYP-D3(BJ)": 3.58, "CCSD(T)": 3.47}, "agreement": "They agree on its sign, and span 0.35 eV (10% of ωB97M-V's).", "of_which_eV": {"zero-point": -0.21, "spin–orbit": -0.13}, "dissociation_energy_of_Hf(NMe2)(OH)⁻_into_these_in_ωB97M-V_eV": 3.43}, {"ion pair": "e⁻ + Hf(NMe2)(OH) → Hf(OH)⁻ + NMe2⁺ (rearranged) + e⁻", "eV": {"ωB97M-V": 9.76, "PBE0-D3(BJ)": 9.61, "r²SCAN-D4": 9.43, "B2GP-PLYP-D3(BJ)": 9.89, "CCSD(T)": 9.76}, "agreement": "They agree on its sign, and span 0.46 eV (5% of ωB97M-V's).", "of_which_eV": {"zero-point": -0.01, "spin–orbit": -0.04}}]}, {"parts": [{"species": "Hf(NMe2)", "name": "(dimethylamido)hafnium", "spins": {"Hf(NMe2)": "doublet", "Hf(NMe2)⁺": "singlet"}, "in_ωB97M-V_eV": {"adiabatic ionisation energy": 5.9}, "notes": ["The lowest form found of Hf(NMe2)⁻ doesn't hold its electron in ωB97M-V."]}, {"species": "OH", "name": "hydroxyl radical", "spins": {"OH": "doublet", "OH⁺": "triplet", "OH⁻": "singlet"}, "in_ωB97M-V_eV": {"adiabatic ionisation energy": 12.98, "adiabatic electron affinity": 1.7}}], "thresholds": [{"bond dissociation energy at 0 K": "Hf(NMe2)(OH) → Hf(NMe2) + OH", "eV": {"ωB97M-V": 5.61, "PBE0-D3(BJ)": 5.48, "r²SCAN-D4": 5.41, "B2GP-PLYP-D3(BJ)": 5.68, "CCSD(T)": 5.7}, "agreement": "They agree on its sign, and span 0.29 eV (5% of ωB97M-V's).", "of_which_eV": {"zero-point": -0.12, "spin–orbit": -0.15}}, {"dissociative ionisation": "e⁻ + Hf(NMe2)(OH) → Hf(NMe2)⁺ + OH + 2 e⁻", "eV": {"ωB97M-V": 11.51, "PBE0-D3(BJ)": 11.38, "r²SCAN-D4": 11.29, "B2GP-PLYP-D3(BJ)": 11.49, "CCSD(T)": 11.63}, "agreement": "They agree on its sign, and span 0.34 eV (3% of ωB97M-V's).", "of_which_eV": {"zero-point": -0.11, "spin–orbit": -0.04}, "dissociation_energy_of_Hf(NMe2)(OH)⁺_into_these_in_ωB97M-V_eV": 5.34}, {"dissociative ionisation": "e⁻ + Hf(NMe2)(OH) → Hf(NMe2) + OH⁺ + 2 e⁻", "eV": {"ωB97M-V": 18.59, "PBE0-D3(BJ)": 18.44, "r²SCAN-D4": 18.4, "B2GP-PLYP-D3(BJ)": 18.61, "CCSD(T)": 18.63}, "agreement": "They agree on its sign, and span 0.23 eV (1% of ωB97M-V's).", "of_which_eV": {"zero-point": -0.16, "spin–orbit": -0.15}, "dissociation_energy_of_Hf(NMe2)(OH)⁺_into_these_in_ωB97M-V_eV": 12.42}, {"dissociative attachment": "e⁻ + Hf(NMe2)(OH) → Hf(NMe2) + OH⁻", "eV": {"ωB97M-V": 3.91, "PBE0-D3(BJ)": 3.9, "r²SCAN-D4": 3.8, "B2GP-PLYP-D3(BJ)": 3.95, "CCSD(T)": 3.92}, "agreement": "They agree on its sign, and span 0.15 eV (4% of ωB97M-V's).", "of_which_eV": {"zero-point": -0.12, "spin–orbit": -0.15}, "dissociation_energy_of_Hf(NMe2)(OH)⁻_into_these_in_ωB97M-V_eV": 3.96}, {"ion pair": "e⁻ + Hf(NMe2)(OH) → Hf(NMe2)⁺ + OH⁻ + e⁻", "eV": {"ωB97M-V": 9.81, "PBE0-D3(BJ)": 9.8, "r²SCAN-D4": 9.68, "B2GP-PLYP-D3(BJ)": 9.75, "CCSD(T)": 9.85}, "agreement": "They agree on its sign, and span 0.17 eV (2% of ωB97M-V's).", "of_which_eV": {"zero-point": -0.1, "spin–orbit": -0.04}}]}], "notes": ["In ωB97M-V the lowest dissociative ionisation here is e⁻ + Hf(NMe2)(OH) → Hf(OH) + NMe2⁺ (rearranged) + 2 e⁻, at 9.60 eV. It's the lowest in the other methods too.", "Of the thresholds given, the lowest whose ion keeps its own bonds is e⁻ + Hf(NMe2)(OH) → Hf(OH)⁺ + NMe2 + 2 e⁻, at 10.27 eV.", "In ωB97M-V the lowest dissociative attachment here is e⁻ + Hf(NMe2)(OH) → Hf(OH) + NMe2⁻, at 3.38 eV. It's the lowest in the other methods too."]}, "structures": [{"species": "Hf(NMe2)(OH)", "spin": "singlet", "spins_relaxed": ["singlet", "triplet"], "starts_relaxed": {"by the learned potential": 66, "by DFT": 2}, "in_ωB97X-D3(BJ)": {"parts": [{"part": "Hf", "count": 1, "Hirshfeld_charge_e": 0.38}, {"part": "NMe2", "count": 1, "distances_Å": {"Hf–N": 2.004}, "Hirshfeld_charge_e": -0.16}, {"part": "OH", "count": 1, "distances_Å": {"Hf–O": 1.913}, "Hirshfeld_charge_e": -0.21}], "angles_degrees": {"N–Hf–O": [133]}, "zero_point_energy_eV": 2.572, "atoms_Å": "Hf 0.000 0.000 0.000; C 2.368 0.073 -1.627; N 1.757 0.806 -0.526; C 2.551 1.929 -0.083; H 3.344 -0.343 -1.346; H 2.498 0.707 -2.513; H 1.737 -0.776 -1.934; H 3.535 1.603 0.281; H 2.043 2.448 0.733; H 2.716 2.650 -0.895; O -1.307 0.449 1.322; H -1.641 1.000 2.025"}}, {"species": "Hf(NMe2)(OH)⁺", "spin": "doublet", "⟨S²⟩_in_ωB97M-V": 0.75, "starts_relaxed": {"by the learned potential": 24, "by DFT": 2}, "in_ωB97X-D3(BJ)": {"parts": [{"part": "Hf", "count": 1, "Hirshfeld_charge_e": 1.0, "Hirshfeld_spin": 0.96}, {"part": "NMe2", "count": 1, "distances_Å": {"Hf–N": 1.943}, "Hirshfeld_charge_e": 0.09, "Hirshfeld_spin": 0.02}, {"part": "OH", "count": 1, "distances_Å": {"Hf–O": 1.854}, "Hirshfeld_charge_e": -0.09, "Hirshfeld_spin": 0.01}], "angles_degrees": {"N–Hf–O": [109]}, "zero_point_energy_eV": 2.604, "atoms_Å": "Hf 0.000 0.000 0.000; C 2.411 0.295 -1.454; N 1.665 0.936 -0.357; C 2.340 2.107 0.199; H 3.385 -0.059 -1.109; H 2.541 0.984 -2.292; H 1.872 -0.588 -1.848; H 3.319 1.826 0.596; H 1.741 2.532 1.004; H 2.479 2.866 -0.577; O -0.878 0.859 1.389; H -1.253 1.367 2.111"}}, {"species": "Hf(NMe2)(OH)⁻", "spin": "doublet", "⟨S²⟩_in_ωB97M-V": 0.76, "spins_relaxed": ["doublet", "quartet"], "starts_relaxed": {"by the learned potential": 48, "by DFT": 6}, "in_ωB97X-D3(BJ)": {"parts": [{"part": "Hf", "count": 1, "Hirshfeld_charge_e": -0.25, "Hirshfeld_spin": 0.97}, {"part": "NMe2", "count": 1, "distances_Å": {"Hf–N": 2.076}, "Hirshfeld_charge_e": -0.41, "Hirshfeld_spin": 0.03}, {"part": "OH", "count": 1, "distances_Å": {"Hf–O": 1.988}, "Hirshfeld_charge_e": -0.35, "Hirshfeld_spin": 0.01}], "angles_degrees": {"N–Hf–O": [127]}, "zero_point_energy_eV": 2.508, "atoms_Å": "Hf 0.000 0.000 0.000; C -0.371 3.161 -0.093; N -0.049 1.931 -0.759; C 0.282 2.118 -2.150; H -0.614 2.967 0.957; H 0.468 3.881 -0.114; H -1.240 3.669 -0.549; H 1.161 2.772 -2.288; H 0.521 1.152 -2.618; H -0.552 2.559 -2.724; O -0.398 -0.579 1.859; H -0.319 -1.523 2.051"}}], "notes_on_the_results": {"doubts": ["In ωB97M-V, Hf(OH)⁺ is a mixture of spins (⟨S²⟩ is 0.22, against 0.00 for a pure singlet), and no energy is corrected for that.", "In ωB97M-V, Hf(OH)⁻ slid away from the electronic state that it started in.", "In the reference determinant of CCSD(T), Hf(NMe2)⁺ is a mixture of spins (⟨S²⟩ is 0.42, against 0.00 for a pure singlet), which makes CCSD(T) less sure."]}, "run_times": ["search over shapes, conformers and spins, with the learned potential OrbMol-v2 (12 atoms): 71 s on 4 vCPUs (AMD EPYC).", "ωB97X-D3(BJ) relaxations of a neutral species, with its vibrations, and its single points in four functionals and with spin–orbit coupling, and its ions at that structure, its Hartree–Fock orbitals and its dipole in small fields, in PySCF (12 atoms): 1,062 s on 8 vCPUs (AMD EPYC).", "CCSD(T) in a quadruple-zeta basis, in PySCF, 5 runs (12 atoms): 330 to 3,053 s each on 16 vCPUs (AMD EPYC, Intel Xeon).", "search over the ions' shapes, conformers and spins, with the learned potential OrbMol-v2, 4 runs (3 to 12 atoms): 22 to 78 s each on 4 vCPUs (AMD EPYC).", "ωB97X-D3(BJ) relaxations of a cation, with its vibrations, and its single points in four functionals and with spin–orbit coupling, in PySCF (12 atoms): 705 s on 8 vCPUs (AMD EPYC).", "ωB97X-D3(BJ) relaxations of an anion, with its vibrations, and its single points in four functionals and with spin–orbit coupling, in PySCF (12 atoms): 1,585 s on 8 vCPUs (AMD EPYC).", "ωB97X-D3(BJ) relaxations of a neutral species, with its vibrations, and its single points in four functionals and with spin–orbit coupling, and its ions at that structure, its Hartree–Fock orbitals and its dipole in small fields, in PySCF, 4 runs (2 to 10 atoms): 21 to 1,559 s each on 4 vCPUs (AMD EPYC).", "CCSD(T) in a quadruple-zeta basis, in PySCF, 9 runs (2 to 9 atoms): 8 to 250 s each on 4 vCPUs (AMD EPYC, Intel Xeon).", "ωB97X-D3(BJ) relaxations of a cation, with its vibrations, and its single points in four functionals and with spin–orbit coupling, in PySCF, 4 runs (2 to 10 atoms): 16 to 953 s each on 4 vCPUs (AMD EPYC, Intel Xeon).", "ωB97X-D3(BJ) relaxations of an anion, with its vibrations, and its single points in four functionals and with spin–orbit coupling, in PySCF, 3 runs (2 to 9 atoms): 16 to 600 s each on 4 vCPUs (AMD EPYC).", "CCSD(T) in a quadruple-zeta basis, in PySCF, 3 runs (10 atoms): 817 to 1,065 s each on 8 vCPUs (AMD EPYC, Intel Xeon).", "ωB97X-D3(BJ) relaxations of an anion, in PySCF (10 atoms): 1,849 s on 4 vCPUs (AMD EPYC)."]}